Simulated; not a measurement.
{"formula": "Rb3Li2PuF9", "space_group": "P-3m1", "property": "magnetic ground state among collinear orders", "method": {"name": "r²SCAN+U (U = 1 eV on Pu)", "program": "dft", "known_error": "Our tests don't give its error for the magnetic order of a compound of Np or Pu, and it can choose the wrong order, or give one to a crystal that really has none."}, "notes": ["The moments are spins alone, and a site's is that within a sphere whose radius is about 0.4 of its atom's shortest bond.", "The values with spin–orbit coupling rest on a further run, with no atom moved and the spins started along c. All the others leave it out. A small change in an actinide's spin doesn't show that the coupling matters little.", "The moments on plutonium are the spins alone, without the orbital moment, which opposes the spin and is usually as large or larger. The real moments on plutonium, and their order, may be quite different, or they may vanish."], "caution": "Some of these results are doubtful; see the notes after them.", "values": {"magnetic_order": "ferromagnetic", "kind_of_order_is_decided_in_this_method": false, "net_moment_μB_per_formula_unit": 4.0, "magnetisation_T": 0.19, "site_moments_μB": {"Pu": 3.5}, "with_spin_orbit": {"sizes_of_spin_moments_μB": {"Pu": 3.34}, "net_spin_moment_μB_per_formula_unit": 3.84}, "without_it_on_the_same_k_points": {"sizes_of_spin_moments_μB": {"Pu": 3.5}, "net_spin_moment_μB_per_formula_unit": 4.0}, "list_of_orders": [{"order": "spins opposed in 2/3 of the Pu–Pu pairs at 5.93 Å and all at 7.86 Å", "energy_meV_per_magnetic_atom": -0.1}, {"order": "spins opposed in 2/3 of the Pu–Pu pairs at 5.93 Å and none at 7.86 Å", "energy_meV_per_magnetic_atom": 0.0}, {"order": "parallel spins", "energy_meV_per_magnetic_atom": 0}, {"order": "spins opposed in none of the Pu–Pu pairs at 5.93 Å and all at 7.86 Å", "energy_meV_per_magnetic_atom": 0.0}]}, "structure": {"cell": {"a": 5.931, "c": 7.86}, "sites": [["Rb", "1a", 0, 0, 0], ["Rb", "2d", "1/3", "2/3", 0.2748], ["Li", "2d", "1/3", "2/3", 0.8911], ["Pu", "1b", 0, 0, 0.5], ["F", "3e", 0.5, 0, 0], ["F", "6i", 0.1653, 0.8347, 0.6686]], "relaxed_in": "r²SCAN+U (U = 1 eV on Pu)", "starting_structure": "a calculated one from the Alexandria database"}, "ground_state": {"method": "r²SCAN+U", "program": "dft", "energy_above_hull_meV_per_atom": 74}, "notes_on_the_results": {"notes": ["By their coarse meshes of k-points, the list's energies can be several meV off.", "The lowest orders that were compared lie within 1 meV per magnetic atom of each other, so in this method the crystal would order only below about 10 K, if at all, unless other pairs of spins couple more strongly.", "The magnetic order is undecided, since the lowest states are too close to rank with confidence. One of them has opposed spins and no net moment, and the values are for another.", "This is the lowest state found from four collinear starts. The list's distances and energies, per Pu, are from rougher runs with fewer k-points, on the structure relaxed from parallel spins. With the full k-points, and relaxed only where that promised a gain, the best other state lies within 0.1 meV per Pu of it.", "The electrons with a U may settle in several states, and this is the lowest that a search found in this cell."]}}